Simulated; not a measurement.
{"series": "Core levels after adsorption of the compounds MCl4 on hydroxylated anatase TiO₂(001), with 4.7 terminal OH per nm²", "what_changes": "the central atom M", "about": "These values are gathered from the members' own records, and the series may have further members that aren't given here. A pair of members is compared in the methods that have both. The methods disagree on it if two put it in opposite orders, each by more than any stated margin, and it's otherwise too close to tell if one is within that margin. Signs are counted likewise. A percentage is null where the mean size is within the margin. Agreement between methods doesn't show that they're right.", "quantities": [{"quantity": "shift of the named atom's line from the free molecule's, in eV", "methods_and_checks": ["Plane-wave PAW DFT in VASP 6.6.1, as the difference of total energies with and without a core hole, corrected on a surface for the hole's periodic images. Each functional takes the same structure, which r²SCAN+rVV10 in our DFT code relaxed, mostly from a learned potential's proposal. Each element's binding energies are tied to one measured line, so the functionals' agreement on their size shows little, and it's their changes between members that test them. The runs have a frozen core, and on our test molecules r²SCAN's 2p shifts of Al, Si, P and S were on average 6 to 7% larger than all-electron PySCF's, by up to 0.6 eV, and some metals' were off by as large a share or more. A small shift whose initial- and final-state parts nearly cancel can be off by a larger one. A member with unlike atoms of an element gives the sort that its note names. Unless the quantity names an element, that atom can be of another element from one member to the next, as the one that binds comes first. Outside metals each face has its own zero, its vacuum level, so a change of binding energy between faces includes that of their potentials, and spectra wouldn't show it as it stands. Members can differ in their site and coverage, and their own records have the known errors."], "members": [{"member": "SiCl4", "note": "2p3/2 of Si in SiCl4, bonded to 4 Cl, and to O of the surface; counted from free SiCl4's Si bonded to 4 Cl; its sort is unchecked against measurements", "r²SCAN": -1.41, "HSE06": -1.32, "PBEsol": -1.49}, {"member": "TiCl4", "note": "2p3/2 of Ti in TiCl4, bonded to 4 Cl, and to O of the surface; counted from free TiCl4's Ti bonded to 4 Cl; its own record has a doubt; its sort is unchecked against measurements. Its energy was slow to settle, probably as electrons drifted into a level that the hole pulls down, so every functional's value may include some or all of that transfer.", "r²SCAN": -1.34, "HSE06": -1.19, "PBEsol": -1.4}, {"member": "ZrCl4", "note": "3d5/2 of Zr in ZrCl4, bonded to 4 Cl, and to 3 O of the surface; counted from free ZrCl4's Zr bonded to 4 Cl; its sort is unchecked against measurements", "r²SCAN": -1.49, "HSE06": -1.41, "PBEsol": -1.57}, {"member": "HfCl4", "note": "4f7/2 of Hf in HfCl4, bonded to 4 Cl, and to 3 O of the surface; counted from free HfCl4's Hf bonded to 4 Cl; its sort is unchecked against measurements", "r²SCAN": -1.61, "HSE06": -1.54, "PBEsol": -1.71}], "agreement": {"margin": 0.1, "all methods": {"on_each_member's_sign": {"agree": 4, "disagree": 0}, "on_each_pair's_order": {"agree": 4, "disagree": 0, "too_close_to_tell": 2}}, "HSE06 against r²SCAN": {"on_each_member's_sign": {"agree": 4, "disagree": 0}, "on_each_pair's_order": {"agree": 4, "disagree": 0, "too_close_to_tell": 2}, "mean_difference": 0.0975, "mean_absolute_difference_as_percent_of_the_mean_size": 6.7, "mean_absolute_difference_in_changes_between_members_as_percent_of_their_mean_size": 28.1}, "PBEsol against r²SCAN": {"on_each_member's_sign": {"agree": 4, "disagree": 0}, "on_each_pair's_order": {"agree": 4, "disagree": 0, "too_close_to_tell": 2}, "mean_difference": -0.08, "mean_absolute_difference_as_percent_of_the_mean_size": 5.5, "mean_absolute_difference_in_changes_between_members_as_percent_of_their_mean_size": 13.5}}}, {"quantity": "Cl 2p3/2 binding energy from the clean face's vacuum level, in eV", "methods_and_checks": ["Plane-wave PAW DFT in VASP 6.6.1, as the difference of total energies with and without a core hole, corrected on a surface for the hole's periodic images. Each functional takes the same structure, which r²SCAN+rVV10 in our DFT code relaxed, mostly from a learned potential's proposal. Each element's binding energies are tied to one measured line, so the functionals' agreement on their size shows little, and it's their changes between members that test them. The runs have a frozen core, and on our test molecules r²SCAN's 2p shifts of Al, Si, P and S were on average 6 to 7% larger than all-electron PySCF's, by up to 0.6 eV, and some metals' were off by as large a share or more. A small shift whose initial- and final-state parts nearly cancel can be off by a larger one. A member with unlike atoms of an element gives the sort that its note names. Unless the quantity names an element, that atom can be of another element from one member to the next, as the one that binds comes first. Outside metals each face has its own zero, its vacuum level, so a change of binding energy between faces includes that of their potentials, and spectra wouldn't show it as it stands. Members can differ in their site and coverage, and their own records have the known errors."], "members": [{"member": "SiCl4", "note": "2p3/2 of Cl in SiCl4, bonded to Si, and to Ti of the surface; its sort is unchecked against measurements", "r²SCAN": 204.7, "HSE06": 204.78, "PBEsol": 204.66}, {"member": "TiCl4", "note": "2p3/2 of Cl in TiCl4, bonded to Ti, and to Ti of the surface; its sort is unchecked against measurements", "r²SCAN": 204.64, "HSE06": 204.76, "PBEsol": 204.58}, {"member": "ZrCl4", "note": "2p3/2 of Cl in ZrCl4, bonded to Zr, and to Ti of the surface; its sort is unchecked against measurements", "r²SCAN": 204.05, "HSE06": 204.15, "PBEsol": 204.03}, {"member": "HfCl4", "note": "2p3/2 of Cl in HfCl4, bonded to Hf, and to Ti of the surface; its sort is unchecked against measurements", "r²SCAN": 204.1, "HSE06": 204.19, "PBEsol": 204.07}], "agreement": {"margin": 0.1, "all methods": {"on_each_member's_sign": {"agree": 4, "disagree": 0}, "on_each_pair's_order": {"agree": 4, "disagree": 0, "too_close_to_tell": 2}}, "HSE06 against r²SCAN": {"on_each_member's_sign": {"agree": 4, "disagree": 0}, "on_each_pair's_order": {"agree": 4, "disagree": 0, "too_close_to_tell": 2}, "mean_difference": 0.0975, "mean_absolute_difference_as_percent_of_the_mean_size": 0.0, "mean_absolute_difference_in_changes_between_members_as_percent_of_their_mean_size": 5.2}, "PBEsol against r²SCAN": {"on_each_member's_sign": {"agree": 4, "disagree": 0}, "on_each_pair's_order": {"agree": 4, "disagree": 0, "too_close_to_tell": 2}, "mean_difference": -0.0375, "mean_absolute_difference_as_percent_of_the_mean_size": 0.0, "mean_absolute_difference_in_changes_between_members_as_percent_of_their_mean_size": 5.2}}}, {"quantity": "shift from the substrate's own line, of a surface atom that the species has changed, in eV", "methods_and_checks": ["Plane-wave PAW DFT in VASP 6.6.1, as the difference of total energies with and without a core hole, corrected on a surface for the hole's periodic images. Each functional takes the same structure, which r²SCAN+rVV10 in our DFT code relaxed, mostly from a learned potential's proposal. Each element's binding energies are tied to one measured line, so the functionals' agreement on their size shows little, and it's their changes between members that test them. The runs have a frozen core, and on our test molecules r²SCAN's 2p shifts of Al, Si, P and S were on average 6 to 7% larger than all-electron PySCF's, by up to 0.6 eV, and some metals' were off by as large a share or more. A small shift whose initial- and final-state parts nearly cancel can be off by a larger one. A member with unlike atoms of an element gives the sort that its note names. Unless the quantity names an element, that atom can be of another element from one member to the next, as the one that binds comes first. Outside metals each face has its own zero, its vacuum level, so a change of binding energy between faces includes that of their potentials, and spectra wouldn't show it as it stands. Members can differ in their site and coverage, and their own records have the known errors."], "members": [{"member": "SiCl4", "note": "2p3/2 of surface Ti bonded to 5 O, and to Cl of the species; its sort is unchecked against measurements", "r²SCAN": -0.06, "HSE06": -0.1, "PBEsol": -0.06}, {"member": "TiCl4", "note": "2p3/2 of surface Ti bonded to 5 O, and to Cl of the species; its sort is unchecked against measurements", "r²SCAN": -0.14, "HSE06": -0.22, "PBEsol": -0.14}, {"member": "ZrCl4", "note": "2p3/2 of surface Ti bonded to 5 O, and to Cl of the species; its own record has a doubt; its sort is unchecked against measurements. Its energy was slow to settle, probably as electrons drifted into a level that the hole pulls down, so every functional's value may include some or all of that transfer.", "HSE06": -0.16, "PBEsol": -0.16}, {"member": "HfCl4", "note": "2p3/2 of surface Ti bonded to 5 O, and to Cl of the species; its own record has a doubt; its sort is unchecked against measurements. Its energy was slow to settle, probably as electrons drifted into a level that the hole pulls down, so every functional's value may include some or all of that transfer.", "PBEsol": -0.16}]}]}